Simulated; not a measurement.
{"formula": "K2NpSnO6", "space_group": "Fm-3m", "property": "Mössbauer parameters", "of": {"nucleus": "119Sn"}, "method": {"name": "r²SCAN", "program": "dft", "known_error": "In our tests its isomer shifts missed 27 measured ones by 0.12 mm/s on average, and its splittings were typically a quarter off, and too large for tin(II)."}, "notes": ["The parameters are for atoms at rest. Velocities are for the γ ray of 23.87 keV. They are calculated without the U, on the structure and in the magnetic order that r²SCAN+U gave. The splitting has the sign of eQVzz, for the excited level's tabulated quadrupole moment Q of −132 mb (Stone, IAEA, INDC(NDS)-0833, 2021).", "The hyperfine field rests on the calculated magnetic order, leaves out its orbital and dipolar parts, and isn't given as a value. At Sb in Pd₂MnSb it was 15% too large (Phys. Rev. C 13, OSTI 7362589).", "The isomer shift is against CaSnO₃ or SnO₂, from the density at the nucleus by a straight line that is fitted to the measured shifts of 27 sites. How well it ranks similar crystals hasn't been tested.", "Spin–orbit coupling is left out, which can move the gradients at and beside Np and Sn. In our tests it moved some heavy elements' by next to nothing, and Bi's in Bi₂Se₃ by over half.", "The gradients are those of the magnetic state, whose order, uneven filling of the orbitals or slight distortion can give a site a gradient or an asymmetry that the structure's symmetry forbids.", "The remaining notes are on the crystal's structure and ground state.", "The ground state's moments on neptunium are the spins alone, without the orbital moments that spin–orbit coupling brings. The real moments on neptunium, and their order, may be quite different, or they may vanish.", "With spin–orbit coupling a gap in r²SCAN+U is usually too narrow, so it needn't be nearer the real one than the gap without.", "r²SCAN+U can choose the wrong magnetic order, or give one to a crystal that really has none."], "caution": "The crystal's structure or ground state is in some doubt; see the notes after the results.", "values": {"sites": {"Sn": {"isomer_shift_mm_per_s": 0.13, "quadrupole_splitting_mm_per_s": 0.0, "Vzz_1e21_V_per_m2": 0.016, "asymmetry": 0, "Vzz_axis": "along ⟨100⟩ (towards a neighbouring O)", "contact_hyperfine_field_T": null}}}, "structure": {"cell": {"a": 8.266}, "sites": [["K", "8c", 0.25, 0.25, 0.25], ["Np", "4a", 0, 0, 0], ["Sn", "4b", 0.5, 0.5, 0.5], ["O", "24e", 0.2497, 0, 0]], "relaxed_in": "r²SCAN+U (U = 1 eV on Np)", "starting_structure": "a calculated one from the Alexandria database"}, "ground_state": {"method": "r²SCAN+U", "program": "dft", "energy_above_hull_meV_per_atom": 20, "magnetic_order": "antiferromagnetic"}, "notes_on_the_results": {"notes": ["At Sn the calculation gives a contact hyperfine field of size 3.2 T.", "By Löwdin's projections, Sn's valence shell holds 0.83 s and 1.52 p electrons, of which the p orbital along the axis of Vzz holds 0.51 electrons, and the two across it 0.51 each on average. These counts move charge from anions to cations, so they compare only between sites with like neighbours, and to about 0.03 electron. In our tests an imbalance of under 0.2 electron followed the gradient poorly. In a few test crystals an s electron was worth about +3.6 mm/s of shift, and a p electron −0.4.", "The structure's symmetry would allow no gradient at Sn, but the magnetic order, or a distortion too slight to be shown, breaks that symmetry.", "The remaining notes are on the crystal's structure and ground state.", "The electrons with a U may settle in several states, and this is the lowest that a search found in this cell."]}, "run_times": {"this_property": ["r²SCAN single point (20 atoms, 36 k-points, spin-polarised): 42 s on 4 vCPUs (Intel Xeon).", "r²SCAN single point, 2 runs (20 atoms, 150 k-points, spin-polarised): 38 to 42 s each on 16 vCPUs (Intel Xeon).", "r²SCAN single point with electric field gradients (20 atoms, 150 k-points, spin-polarised): 50 s on 16 vCPUs (Intel Xeon).", "Together these used 37 vCPU-minutes."]}}